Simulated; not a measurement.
{"material": "amorphous Ta₂O₅", "defect": "Sc in place of Ta", "method": "These results are calculated by density functional theory, in the hybrid HSE06 unless a key names another functional. The film is modelled by 6 periodic cells, with no surface, which were chosen from 8 for a low energy and a wide gap. First the learned potential PET-MAD-S 1.6 quenched them from the melt at about 70 K/ps, with springs to keep hot anions from pairing. r²SCAN then aged each by keeping whichever of over 100 local disturbances lowered it, and r²SCAN+rVV10 relaxed it to zero stress. Plain r²SCAN then relaxed its atoms once more. Each site is a random Ta atom of a cell. The film only relaxes about the defect, and isn't melted or annealed with it, so an impurity that was there during growth may be bonded otherwise. Our plane-wave PAW DFT code relaxed each charge at fixed volume and spin, first in r²SCAN (500 eV) from distorted starts and from the neighbouring charges' structures, and then in HSE06 (450 eV) from the best of those, at Γ. Spin–orbit coupling and zero-point motion are left out. Charged cells have Kumagai and Oba's correction, and vertical levels that of Gake et al., both in our own code, with the film's dielectric constants from perturbation theory in r²SCAN, at Γ in one to three of its cells.", "known_error": "In our tests, mostly on vacancies, H and main-group guests in oxides and nitrides, a site's thermodynamic level in HSE06 moved by 0.05 eV in VASP at the same structures (root mean square), by 0.2 in a cell four times as large, and by 0.2 with 60% more starts, which moved a mean of six sites by 0.1. Most hardly moved, and a few by 1 eV or more. Those starts moved HSE06's vertical levels by 0.4 eV, and formation energies in both HSE06 and r²SCAN by 0.2, apart from two sites in Si₃N₄. Where we compared them, HSE06's gaps of such cells lay from about 1.5 eV under measured ones (SiO₂ and AlN) to about 1 over (Nb₂O₅), so whether a level near an edge is in a real film's gap isn't settled.", "check_against_measurements": "In HSE06, eleven vertical levels in amorphous oxides were 0.9 eV from measured absorption, photoemission and detrapping energies (root mean square), which misses our bar of 0.6, though an absorption also has the attraction that these leave out. The error in a change was 1.2 eV, against 2.1 for predicting none. HSE06's thermodynamic levels in two silicate glasses failed against redox potentials in melts: under 80% of pairs were in order, and changes were worse than predicting none. A melt compensates each charge and these cells don't, and the errors follow the defect's charge, by about 1 eV for each unit.", "definitions": "A level is the Fermi level at which two relaxed charges are equal in energy, whatever barrier lies between them. A vertical level keeps the atoms of its first charge, and has no attraction between electron and hole. Each method's edges are its own highest filled and lowest empty levels of the same cell with nothing added. They can be tail states, and they and the film's own traps can lie on the miscoordinated atoms that a fast quench leaves. U is the level at which a charge gains an electron less that at which it loses one. It is given only at sites where every carrier is on or beside the defect, and the spin on the Sc changes in both steps with no bond between anions made or broken, so its mean needn't be the difference of the mean levels. A carrier counts as spread if under about half of it lies in a sphere of 15 atoms' volume. So small a cell can't hold a shallow, hydrogen-like state. A state with no unpaired electron is spin-restricted. Each method has its own state of each charge, which is the lowest that it found, except that one with a spread carrier has to be 0.7 eV lower to count, and one with a carrier trapped elsewhere 0.5 eV. Charges that weren't tried can be lower, as the film itself can trap further carriers. A bond is any contact within 0.45 Å of the covalent radii's sum that no third atom bridges at over 80°. Formation energies have the Fermi level at the method's own valence edge, and exchange atoms with hcp Sc and bcc Ta. They leave out what the glass itself gained, where undoing the defect shows a gain. If the Sc held all the change, its formal valence would be the charge plus 5.", "charges_tried": ["0", "−1", "−2"], "sites": 6, "levels": [{"charges": "0/−1", "above_valence_edge_in_hse06_ev": {"mean": 2.2, "standard_deviation": 0.44, "sites": 6}, "below_conduction_edge_in_hse06_ev": {"mean": 2.69, "standard_deviation": 0.44, "sites": 6}, "above_valence_edge_by_site_in_hse06_ev": [2.82, 1.9, 2.05, 2.36, 1.58, 2.46], "above_valence_edge_in_r2scan_ev": {"mean": 1.26, "standard_deviation": 0.42, "sites": 6}, "notes_on_hse06": ["At all 6 sites the spin changes on the atoms beside the Sc, and hardly on the Sc itself."]}, {"charges": "−1/−2", "above_valence_edge_in_hse06_ev": {"mean": 1.34, "standard_deviation": 0.09, "sites": 6}, "below_conduction_edge_in_hse06_ev": {"mean": 3.54, "standard_deviation": 0.12, "sites": 6}, "above_valence_edge_by_site_in_hse06_ev": [1.49, 1.28, 1.32, 1.37, 1.23, 1.34], "above_valence_edge_in_r2scan_ev": {"mean": 0.63, "standard_deviation": 0.12, "sites": 6}, "notes_on_hse06": ["At all 6 sites the spin changes on the atoms beside the Sc, and hardly on the Sc itself."]}, {"charges": "0/−2", "above_valence_edge_in_hse06_ev": {"mean": 1.77, "standard_deviation": 0.26, "sites": 6}, "below_conduction_edge_in_hse06_ev": {"mean": 3.12, "standard_deviation": 0.27, "sites": 6}, "above_valence_edge_by_site_in_hse06_ev": [2.16, 1.59, 1.69, 1.87, 1.41, 1.9], "above_valence_edge_in_r2scan_ev": {"mean": 0.94, "standard_deviation": 0.27, "sites": 6}}], "vertical_levels": [{"from_charge": "−1", "to_charge": "−2", "above_valence_edge_in_hse06_ev": {"mean": 3.26, "standard_deviation": 0.09, "sites": 6}, "below_conduction_edge_in_hse06_ev": {"mean": 1.63, "standard_deviation": 0.14, "sites": 6}, "above_valence_edge_by_site_in_hse06_ev": [3.37, 3.25, 3.22, 3.22, 3.12, 3.34]}, {"from_charge": "−2", "to_charge": "−1", "above_valence_edge_in_hse06_ev": {"mean": 0.1, "sites": 1}, "below_conduction_edge_in_hse06_ev": {"mean": 4.75, "sites": 1}, "above_valence_edge_by_site_in_hse06_ev": [0.1, null, null, null, null, null], "notes_on_hse06": ["At 5 of the 6 sites there is no value, as a carrier lay away from the defect, the orbital nearest the gap wasn't the defect's, the changed state wasn't found on it, or a calculation failed. The mean leaves such sites out."]}], "states_in_hse06": [{"charge": "0", "sites_by_where_its_carriers_lie": {"on or beside the defect": 6}, "sites_where_it_is_the_lowest_of_the_charges_tried_somewhere_in_the_gap": 6, "sites_by_unpaired_electrons": {"0": 6}, "sites_with_a_new_bond_between_anions": {"O–O": 6}, "bonds_of_the_added_Sc": {"O": {"mean_number": 6.0, "mean_length_angstrom": 2.1}}, "formation_energy_in_r2scan_ev": {"mean": 2.44, "standard_deviation": 0.58, "sites": 6}}, {"charge": "−1", "sites_by_where_its_carriers_lie": {"on or beside the defect": 6}, "sites_where_it_is_the_lowest_of_the_charges_tried_somewhere_in_the_gap": 0, "sites_by_unpaired_electrons": {"1": 6}, "sites_by_element_with_most_spin": {"O": 6}, "spin_on_the_added_Sc_where_the_state_has_unpaired_electrons": {"mean": -0.01, "standard_deviation": 0.01, "sites": 6}, "bonds_of_the_added_Sc": {"O": {"mean_number": 6.0, "mean_length_angstrom": 2.11}}, "formation_energy_in_r2scan_ev": {"mean": 3.7, "standard_deviation": 0.38, "sites": 6}}, {"charge": "−2", "sites_where_it_is_the_lowest_of_the_charges_tried_somewhere_in_the_gap": 6, "sites_by_unpaired_electrons": {"0": 6}, "bonds_of_the_added_Sc": {"O": {"mean_number": 6.0, "mean_length_angstrom": 2.12}}, "formation_energy_in_r2scan_ev": {"mean": 4.33, "standard_deviation": 0.37, "sites": 6}}], "film": {"cells": 6, "atoms_in_a_cell": {"O": 75, "Ta": 30}, "atoms_of_all_its_cells_by_number_of_bonds_in_r2scan": {"O": {"2": 305, "3": 144, "4": 1}, "Ta": {"4": 2, "5": 50, "6": 109, "7": 18, "8": 1}}, "density_in_r2scan_rvv10_g_per_cm3": 7.66, "static_dielectric_constant_in_r2scan": 22.49, "electronic_dielectric_constant_in_r2scan": 4.44, "gap_in_hse06_ev": 4.88, "gap_in_r2scan_ev": 3.78, "cells_found_to_trap_one_hole_stably_with_nothing_added_in_hse06": "6 of 6", "level_of_that_hole_above_valence_edge_in_hse06_ev": {"mean": 1.01, "standard_deviation": 0.08, "sites": 6}, "cells_found_to_trap_one_electron_stably_with_nothing_added_in_hse06": "6 of 6", "level_of_that_electron_above_valence_edge_in_hse06_ev": {"mean": 4.6, "standard_deviation": 0.14, "sites": 6}}, "run_times": ["a batch of r²SCAN relaxations in our DFT code, 91 runs (105 atoms): 13 to 687 s each on 16 vCPUs (AMD EPYC).", "a batch of HSE06 relaxations in our DFT code, 43 runs (105 atoms): 47 to 1,291 s each on 16 vCPUs (AMD EPYC).", "a batch of HSE06 single points in our DFT code, 6 runs (105 atoms): 32 to 160 s each on 16 vCPUs (AMD EPYC)."]}